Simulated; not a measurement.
{"material": "amorphous Si₀.₆Sr₀.₄O₀.₉₇N₀.₄₂ on InGaSb₂", "family": "amorphous insulators on silicon, germanium and other cubic channels", "design": {"channel": "InGaSb2", "host": "Si", "guest": "Sr", "share": 0.4, "nitrogen": 0.3}, "what": "one periodic stack of amorphous Si₀.₆Sr₀.₄O₀.₉₇N₀.₄₂ and InGaSb₂(001), with two interfaces", "formula": "Ga24In24Sr31N36O83Sb40Si47", "method": "A stack is periodic, with two abrupt interfaces on InGaSb₂(001), and has no native oxide, interlayer, hydrogen or fixed charge. Both of the channel's faces end in Ga and In. The insulator has just enough extra anions to take the electrons of the faces' cut bonds. The channel is an unstrained, ordered cell of eight atoms, and not a random alloy. The insulator was melted and quenched between the faces by the learned potential PET-MAD, with every mass set to 25 u, under restraints that keep the channel whole, its back bonds free of anions, the anions apart and the film unpolarised. Then r²SCAN relaxed it for up to about eight steps at one k-point, with the channel's inner planes held, and lined up the two sides by the potentials at their atoms. The insulator's edges are medians over 6 cells of the glass alone, which PET-MAD quenched and r²SCAN relaxed. They are from PBE0 with 1/ε∞ of exact exchange, in one snapshot of PET-MAD's zero-point and 300 K vibrations. The channel's edges are HSE06's at r²SCAN's lattice, with the valence edge raised as spin–orbit coupling raises r²SCAN's. The code is our DFT code, but for the channel's lattice and spin–orbit shift and the glass's ε∞, which are VASP's.", "check_against_measurements": {"summary": "This method failed its check, against internal photoemission from one group on 12 channels and photoemission from seven groups on silicon. Between channels, a change in the insulator's conduction edge over the channel's valence edge was 0.68 eV off (root mean square), where 0.5 was allowed and predicting no change gives 0.70. A change of insulator was 0.69 eV off for electrons, against 0.64, and 0.87 for holes, against 0.92. Without silica, both were about twice as far off as predicting no change. Against internal photoemission, the conduction edges of insulators other than silica lay 0.5 eV too low on silicon, on average, and 0.5 eV too high on germanium. Barriers for holes were 0.7 eV too high on average, and Al₂O₃'s and HfO₂'s on silicon 0.9 to 2.3 eV too high. Nine of the alloy channels weren't compared, SiGe among them. The channel's gap, which the barrier for electrons subtracts, is unchecked, as are the density, the permittivity and the bonds.", "properties": {}}, "caveats": ["The potential feels no long-range field, and it sets where the ions near the interface end up, and so the interface's dipole. Melting eight pairs again in r²SCAN moved their mean barriers by up to 0.7 eV, and the standard errors leave that out.", "A stack has a gap if r²SCAN gives it over 0.3 eV at its one k-point. The others are averaged in, and the mean is unsound if they are the majority.", "By our own rule, a cell is partly crystallised if its cations' strongest Bragg peak is over half a perfect crystal's. Glassy ones have 0.15 to 0.4 of it, and some lie between.", "The hybrid's gaps of these glasses can miss those of real films by about 2 eV either way. Silica's is 9.9 eV against a measured 8.9 (Afanas'ev and Stesmans, 2000)."], "caution": "Some of these results are doubtful; see the notes after them.", "this_stack": {"electron_barrier_ev": 3.259, "hole_barrier_ev": 2.441, "r2scan_gap_at_one_k_point_ev": 0.441}, "mean_of_all_stacks": {"electron_barrier_ev": 3.339, "hole_barrier_ev": 2.367, "percent_with_a_gap": 60.0}, "partly_crystallised": false, "strongest_bragg_peak_of_the_cations": 0.135, "mean_atom_of_the_channel_faces": {"bonds_to_insulator_anions": 1.875, "bonds_to_insulator_cations": 0.188, "bonds_along_the_face": 0.0, "share_with_under_four_bonds": 0.188}, "largest_force_left_ev_angstrom": 0.056, "quench_ps": 13.8, "structure_from_learned_potential": {"lattice_angstrom": [[12.697, 0.0, 0.0], [0.0, 12.697, 0.0], [0.0, 0.0, 37.307]], "sites_fractional": [["Ga", 0.9718, 0.943, 0.4131], ["In", 0.2772, 0.2764, 0.4252], ["Ga", 0.9792, 0.5092, 0.408], ["In", 0.2262, 0.7813, 0.475], ["Ga", 0.5119, 0.0196, 0.428], ["In", 0.7092, 0.2229, 0.433], ["Ga", 0.45, 0.4746, 0.4279], ["In", 0.7647, 0.7822, 0.424], ["Sb", 0.115, 0.3709, 0.3824], ["Sb", 0.3797, 0.1246, 0.3826], ["Sb", 0.1372, 0.8488, 0.3869], ["Sb", 0.3594, 0.6339, 0.3889], ["Sb", 0.6016, 0.3628, 0.3841], ["Sb", 0.8739, 0.1213, 0.3895], ["Sb", 0.6043, 0.8754, 0.384], ["Sb", 0.862, 0.6401, 0.3734], ["Ga", 0.9924, 0.2416, 0.3419], ["In", 0.2433, 0.9927, 0.3418], ["Ga", 0.0085, 0.7576, 0.3392], ["In", 0.2523, 0.5048, 0.3414], ["Ga", 0.4956, 0.2432, 0.3393], ["In", 0.7461, 0.9983, 0.3419], ["Ga", 0.4872, 0.7345, 0.3427], ["In", 0.735, 0.4847, 0.3392], ["Sb", 0.1164, 0.125, 0.2978], ["Sb", 0.3836, 0.375, 0.2978], ["Sb", 0.1164, 0.625, 0.2978], ["Sb", 0.3836, 0.875, 0.2978], ["Sb", 0.6164, 0.125, 0.2978], ["Sb", 0.8836, 0.375, 0.2978], ["Sb", 0.6164, 0.625, 0.2978], ["Sb", 0.8836, 0.875, 0.2978], ["Ga", 0.0, 0.0, 0.2553], ["In", 0.25, 0.25, 0.2553], ["Ga", 0.0, 0.5, 0.2553], ["In", 0.25, 0.75, 0.2553], ["Ga", 0.5, 0.0, 0.2553], ["In", 0.75, 0.25, 0.2553], ["Ga", 0.5, 0.5, 0.2553], ["In", 0.75, 0.75, 0.2553], ["Sb", 0.1164, 0.375, 0.2127], ["Sb", 0.3836, 0.125, 0.2127], ["Sb", 0.1164, 0.875, 0.2127], ["Sb", 0.3836, 0.625, 0.2127], ["Sb", 0.6164, 0.375, 0.2127], ["Sb", 0.8836, 0.125, 0.2127], ["Sb", 0.6164, 0.875, 0.2127], ["Sb", 0.8836, 0.625, 0.2127], ["Ga", 0.0, 0.25, 0.1702], ["In", 0.25, 0.0, 0.1702], ["Ga", 0.0, 0.75, 0.1702], ["In", 0.25, 0.5, 0.1702], ["Ga", 0.5, 0.25, 0.1702], ["In", 0.75, 0.0, 0.1702], ["Ga", 0.5, 0.75, 0.1702], ["In", 0.75, 0.5, 0.1702], ["Sb", 0.1164, 0.125, 0.1276], ["Sb", 0.3836, 0.375, 0.1276], ["Sb", 0.1164, 0.625, 0.1276], ["Sb", 0.3836, 0.875, 0.1276], ["Sb", 0.6164, 0.125, 0.1276], ["Sb", 0.8836, 0.375, 0.1276], ["Sb", 0.6164, 0.625, 0.1276], ["Sb", 0.8836, 0.875, 0.1276], ["Ga", 0.9958, 0.0023, 0.0885], ["In", 0.2486, 0.2577, 0.0838], ["Ga", 0.0049, 0.4994, 0.0853], ["In", 0.2536, 0.7479, 0.0835], ["Ga", 0.495, 0.0049, 0.0865], ["In", 0.7438, 0.2551, 0.0838], ["Ga", 0.5075, 0.4977, 0.0812], ["In", 0.7609, 0.7384, 0.0856], ["Sb", 0.1222, 0.3878, 0.0402], ["Sb", 0.3885, 0.132, 0.0415], ["Sb", 0.1205, 0.8937, 0.047], ["Sb", 0.396, 0.64, 0.0363], ["Sb", 0.621, 0.3689, 0.0333], ["Sb", 0.8983, 0.1371, 0.0466], ["Sb", 0.632, 0.8868, 0.0493], ["Sb", 0.9104, 0.6354, 0.0399], ["Ga", 0.0106, 0.2528, 0.9984], ["In", 0.202, 0.0662, 0.0074], ["Ga", 0.0144, 0.8023, 0.9957], ["In", 0.2787, 0.4879, 0.9965], ["Ga", 0.5149, 0.202, 0.9889], ["In", 0.7946, 0.9869, 0.0074], ["Ga", 0.5055, 0.7971, 0.0024], ["In", 0.8152, 0.4596, 0.0076], ["N", 0.6082, 0.656, 0.6953], ["O", 0.4911, 0.3342, 0.517], ["N", 0.0862, 0.2544, 0.6406], ["O", 0.2969, 0.9258, 0.5824], ["Si", 0.1596, 0.1626, 0.6222], ["N", 0.571, 0.8105, 0.7547], ["Sr", 0.5877, 0.727, 0.8967], ["Si", 0.7352, 0.7193, 0.6795], ["Si", 0.0524, 0.7385, 0.9115], ["Sr", 0.5785, 0.1732, 0.693], ["O", 0.2077, 0.1147, 0.9079], ["N", 0.0984, 0.7838, 0.9535], ["N", 0.554, 0.8385, 0.9585], ["Si", 0.6375, 0.2545, 0.6076], ["O", 0.1581, 0.1679, 0.5328], ["Si", 0.3726, 0.3458, 0.9504], ["Sr", 0.6281, 0.4347, 0.9235], ["Si", 0.6486, 0.0493, 0.8773], ["Sr", 0.8917, 0.9626, 0.9139], ["N", 0.8265, 0.5064, 0.9477], ["N", 0.9084, 0.9721, 0.7162], ["O", 0.136, 0.6404, 0.6651], ["N", 0.888, 0.6848, 0.4993], ["O", 0.3599, 0.1109, 0.5085], ["Sr", 0.8714, 0.2248, 0.5659], ["O", 0.5348, 0.067, 0.9638], ["Sr", 0.1535, 0.9199, 0.8364], ["Sr", 0.6594, 0.3983, 0.5389], ["O", 0.3512, 0.4047, 0.8107], ["O", 0.3044, 0.7965, 0.8495], ["O", 0.165, 0.4466, 0.6353], ["O", 0.0686, 0.9586, 0.6727], ["Si", 0.3829, 0.3814, 0.5015], ["O", 0.7173, 0.7685, 0.5379], ["Sr", 0.9941, 0.7471, 0.6347], ["N", 0.7776, 0.1562, 0.7252], ["Sr", 0.369, 0.3506, 0.6337], ["N", 0.1517, 0.0959, 0.7847], ["Si", 0.0199, 0.2805, 0.8906], ["Sr", 0.5516, 0.8034, 0.5719], ["O", 0.8308, 0.3255, 0.769], ["Si", 0.8559, 0.5961, 0.9152], ["O", 0.5088, 0.2415, 0.6126], ["Sr", 0.4127, 0.7924, 0.7959], ["Si", 0.5248, 0.9307, 0.6743], ["N", 0.4712, 0.8017, 0.6828], ["O", 0.407, 0.6817, 0.7375], ["N", 0.135, 0.7776, 0.5801], ["Sr", 0.4225, 0.0604, 0.5996], ["Si", 0.1258, 0.6554, 0.5665], ["O", 0.2878, 0.929, 0.7838], ["Sr", 0.1434, 0.2923, 0.7039], ["O", 0.6563, 0.2237, 0.7829], ["Si", 0.4045, 0.5568, 0.9144], ["O", 0.1493, 0.7032, 0.7436], ["N", 0.1174, 0.9177, 0.7409], ["O", 0.2066, 0.8646, 0.64], ["O", 0.805, 0.3434, 0.908], ["O", 0.8698, 0.5249, 0.8759], ["O", 0.4821, 0.974, 0.5377], ["Sr", 0.8705, 0.2567, 0.6677], ["Sr", 0.8108, 0.5174, 0.6116], ["N", 0.6151, 0.9752, 0.7045], ["Si", 0.9664, 0.58, 0.4837], ["O", 0.3307, 0.7303, 0.609], ["Si", 0.3552, 0.5935, 0.5431], ["Si", 0.8881, 0.386, 0.9417], ["Sr", 0.5018, 0.2549, 0.8203], ["O", 0.2485, 0.8648, 0.9093], ["O", 0.2807, 0.0504, 0.7228], ["O", 0.4132, 0.4959, 0.8747], ["O", 0.427, 0.6936, 0.5342], ["O", 0.8841, 0.4202, 0.5551], ["N", 0.103, 0.1607, 0.9741], ["Si", 0.1555, 0.9826, 0.6422], ["O", 0.3292, 0.324, 0.9903], ["N", 0.0963, 0.0467, 0.6071], ["Sr", 0.0013, 0.5725, 0.7105], ["N", 0.9124, 0.9043, 0.6108], ["Sr", 0.2004, 0.2822, 0.8108], ["Si", 0.7314, 0.261, 0.7494], ["O", 0.889, 0.8652, 0.9822], ["O", 0.6946, 0.713, 0.4691], ["O", 0.5422, 0.5475, 0.4545], ["O", 0.2572, 0.9521, 0.969], ["O", 0.1449, 0.2904, 0.8757], ["Sr", 0.9201, 0.6313, 0.8129], ["Si", 0.0928, 0.1129, 0.9319], ["O", 0.6707, 0.34, 0.7222], ["Sr", 0.7272, 0.5153, 0.7376], ["Si", 0.5162, 0.7351, 0.7227], ["N", 0.2364, 0.0868, 0.6511], ["Sr", 0.8835, 0.8612, 0.5481], ["O", 0.2107, 0.1778, 0.463], ["O", 0.4974, 0.3027, 0.9507], ["O", 0.0453, 0.8421, 0.5011], ["O", 0.0009, 0.3768, 0.9196], ["O", 0.9464, 0.0453, 0.5562], ["Si", 0.0779, 0.7972, 0.7602], ["Si", 0.2553, 0.1868, 0.5024], ["O", 0.727, 0.9736, 0.9551], ["Sr", 0.5709, 0.1632, 0.5112], ["N", 0.7573, 0.8067, 0.7131], ["O", 0.6736, 0.2088, 0.5673], ["O", 0.71, 0.3032, 0.481], ["O", 0.6471, 0.5585, 0.8705], ["N", 0.6572, 0.7887, 0.6416], ["Si", 0.7509, 0.6827, 0.5079], ["Si", 0.2471, 0.823, 0.5993], ["O", 0.2257, 0.6125, 0.5443], ["O", 0.8941, 0.1203, 0.6205], ["O", 0.3222, 0.2737, 0.9186], ["N", 0.9966, 0.1593, 0.9052], ["O", 0.1556, 0.6914, 0.8895], ["Si", 0.552, 0.7184, 0.6582], ["N", 0.0459, 0.283, 0.7697], ["O", 0.95, 0.7775, 0.7461], ["N", 0.5766, 0.9672, 0.9011], ["Sr", 0.7991, 0.1857, 0.8249], ["Sr", 0.7464, 0.7459, 0.9757], ["O", 0.6081, 0.1047, 0.4498], ["O", 0.7182, 0.5636, 0.5171], ["N", 0.022, 0.5837, 0.5761], ["Si", 0.4236, 0.4948, 0.8303], ["O", 0.3568, 0.6764, 0.9063], ["N", 0.8926, 0.328, 0.9816], ["O", 0.6928, 0.1933, 0.6414], ["O", 0.7212, 0.5622, 0.8013], ["Si", 0.3818, 0.6159, 0.6198], ["N", 0.5939, 0.8978, 0.6338], ["O", 0.4018, 0.6062, 0.8126], ["Sr", 0.7143, 0.4867, 0.4561], ["O", 0.7408, 0.3905, 0.8433], ["Si", 0.6618, 0.8909, 0.7356], ["Sr", 0.1358, 0.9705, 0.5419], ["O", 0.372, 0.5048, 0.5133], ["O", 0.5065, 0.6505, 0.6243], ["O", 0.3205, 0.1935, 0.8535], ["Si", 0.3336, 0.0968, 0.6844], ["Si", 0.2171, 0.0037, 0.759], ["O", 0.9143, 0.504, 0.453], ["O", 0.0529, 0.118, 0.7211], ["O", 0.6048, 0.154, 0.8602], ["Si", 0.0387, 0.9908, 0.7129], ["O", 0.2408, 0.2257, 0.5922], ["Si", 0.188, 0.2819, 0.5548], ["O", 0.5474, 0.4471, 0.8225], ["O", 0.9567, 0.3745, 0.7122], ["O", 0.3813, 0.5426, 0.5833], ["Si", 0.8555, 0.8618, 0.736], ["O", 0.7691, 0.031, 0.8686], ["Si", 0.9708, 0.774, 0.475], ["N", 0.3406, 0.4746, 0.9426], ["Si", 0.841, 0.3998, 0.87], ["Si", 0.8351, 0.0546, 0.7452], ["Si", 0.269, 0.7502, 0.8869], ["N", 0.9592, 0.5017, 0.7707], ["O", 0.0011, 0.8284, 0.887], ["N", 0.7687, 0.9427, 0.7621], ["Sr", 0.2699, 0.7673, 0.6947], ["N", 0.0892, 0.364, 0.5704], ["O", 0.9387, 0.3223, 0.8569], ["Sr", 0.7692, 0.9859, 0.6519], ["N", 0.4361, 0.0284, 0.6676], ["O", 0.4535, 0.9509, 0.4675], ["O", 0.1959, 0.4795, 0.7053], ["Si", 0.0424, 0.1515, 0.7659], ["O", 0.0417, 0.6663, 0.4615], ["N", 0.2783, 0.3105, 0.5216], ["Si", 0.6004, 0.9627, 0.9471], ["O", 0.6779, 0.3783, 0.6057], ["O", 0.9241, 0.0969, 0.7768], ["O", 0.7735, 0.6929, 0.9153], ["O", 0.951, 0.4073, 0.6282], ["Si", 0.6645, 0.5009, 0.8331], ["N", 0.9036, 0.8514, 0.4454], ["O", 0.0279, 0.5018, 0.5108], ["Si", 0.0688, 0.3706, 0.6195], ["Si", 0.9566, 0.0244, 0.6003], ["Si", 0.1715, 0.8927, 0.9443], ["Sr", 0.3817, 0.0187, 0.9218], ["Sr", 0.497, 0.7146, 0.4724], ["Si", 0.9513, 0.3757, 0.7569], ["Si", 0.3951, 0.9808, 0.5057], ["N", 0.3719, 0.3767, 0.4552], ["Si", 0.2079, 0.5345, 0.6655], ["O", 0.3544, 0.2239, 0.6873], ["Sr", 0.2785, 0.5614, 0.7611], ["O", 0.0819, 0.9828, 0.9337], ["O", 0.9749, 0.6404, 0.9199], ["O", 0.0654, 0.7915, 0.8027], ["N", 0.3355, 0.5549, 0.6553], ["O", 0.5198, 0.5833, 0.9302], ["Si", 0.0019, 0.4667, 0.553], ["O", 0.2852, 0.9186, 0.5062], ["N", 0.832, 0.6392, 0.6673], ["Si", 0.2523, 0.2216, 0.8878]]}, "structure_after_r2scan": {"lattice_angstrom": [[12.697, 0.0, 0.0], [0.0, 12.697, 0.0], [0.0, 0.0, 37.307]], "sites_fractional": [["Ga", 0.9701, 0.9393, 0.4134], ["In", 0.2684, 0.2778, 0.4244], ["Ga", 0.9842, 0.527, 0.4112], ["In", 0.2274, 0.7704, 0.4736], ["Ga", 0.5087, 0.0178, 0.4266], ["In", 0.7091, 0.2165, 0.4336], ["Ga", 0.4473, 0.472, 0.4272], ["In", 0.7605, 0.776, 0.423], ["Sb", 0.11, 0.3787, 0.3837], ["Sb", 0.3764, 0.1264, 0.3829], ["Sb", 0.1349, 0.8477, 0.3866], ["Sb", 0.3617, 0.6316, 0.3882], ["Sb", 0.6009, 0.3581, 0.3841], ["Sb", 0.876, 0.1186, 0.3901], ["Sb", 0.6024, 0.8743, 0.3834], ["Sb", 0.8608, 0.6394, 0.3725], ["Ga", 0.9941, 0.2445, 0.3424], ["In", 0.2424, 0.9925, 0.3421], ["Ga", 0.0071, 0.7568, 0.3388], ["In", 0.2506, 0.503, 0.3414], ["Ga", 0.4935, 0.2411, 0.339], ["In", 0.7462, 0.9984, 0.3423], ["Ga", 0.487, 0.7341, 0.3421], ["In", 0.7336, 0.4827, 0.3398], ["Sb", 0.1164, 0.125, 0.2978], ["Sb", 0.3836, 0.375, 0.2978], ["Sb", 0.1164, 0.625, 0.2978], ["Sb", 0.3836, 0.875, 0.2978], ["Sb", 0.6164, 0.125, 0.2978], ["Sb", 0.8836, 0.375, 0.2978], ["Sb", 0.6164, 0.625, 0.2978], ["Sb", 0.8836, 0.875, 0.2978], ["Ga", 0.0, 0.0, 0.2553], ["In", 0.25, 0.25, 0.2553], ["Ga", 0.0, 0.5, 0.2553], ["In", 0.25, 0.75, 0.2553], ["Ga", 0.5, 0.0, 0.2553], ["In", 0.75, 0.25, 0.2553], ["Ga", 0.5, 0.5, 0.2553], ["In", 0.75, 0.75, 0.2553], ["Sb", 0.1164, 0.375, 0.2127], ["Sb", 0.3836, 0.125, 0.2127], ["Sb", 0.1164, 0.875, 0.2127], ["Sb", 0.3836, 0.625, 0.2127], ["Sb", 0.6164, 0.375, 0.2127], ["Sb", 0.8836, 0.125, 0.2127], ["Sb", 0.6164, 0.875, 0.2127], ["Sb", 0.8836, 0.625, 0.2127], ["Ga", 0.0, 0.25, 0.1702], ["In", 0.25, 0.0, 0.1702], ["Ga", 0.0, 0.75, 0.1702], ["In", 0.25, 0.5, 0.1702], ["Ga", 0.5, 0.25, 0.1702], ["In", 0.75, 0.0, 0.1702], ["Ga", 0.5, 0.75, 0.1702], ["In", 0.75, 0.5, 0.1702], ["Sb", 0.1164, 0.125, 0.1276], ["Sb", 0.3836, 0.375, 0.1276], ["Sb", 0.1164, 0.625, 0.1276], ["Sb", 0.3836, 0.875, 0.1276], ["Sb", 0.6164, 0.125, 0.1276], ["Sb", 0.8836, 0.375, 0.1276], ["Sb", 0.6164, 0.625, 0.1276], ["Sb", 0.8836, 0.875, 0.1276], ["Ga", 0.9957, 0.0019, 0.0883], ["In", 0.2493, 0.2578, 0.0838], ["Ga", 0.0054, 0.4996, 0.085], ["In", 0.2544, 0.7476, 0.0833], ["Ga", 0.4942, 0.0058, 0.0865], ["In", 0.7438, 0.2545, 0.0839], ["Ga", 0.5049, 0.4991, 0.0813], ["In", 0.7592, 0.7395, 0.0854], ["Sb", 0.1196, 0.3847, 0.0396], ["Sb", 0.3865, 0.1306, 0.0409], ["Sb", 0.1171, 0.8901, 0.0467], ["Sb", 0.3944, 0.6384, 0.0348], ["Sb", 0.6181, 0.3664, 0.0334], ["Sb", 0.8955, 0.1341, 0.046], ["Sb", 0.6289, 0.8861, 0.0484], ["Sb", 0.9068, 0.6341, 0.039], ["Ga", 0.0058, 0.2503, 0.998], ["In", 0.2004, 0.0619, 0.0075], ["Ga", 0.0093, 0.7972, 0.9953], ["In", 0.2788, 0.4811, 0.9963], ["Ga", 0.5118, 0.2045, 0.9885], ["In", 0.7914, 0.9834, 0.0069], ["Ga", 0.5016, 0.7987, 0.0007], ["In", 0.8086, 0.4589, 0.0061], ["N", 0.5978, 0.6527, 0.6919], ["O", 0.486, 0.3342, 0.5163], ["N", 0.0752, 0.2499, 0.6382], ["O", 0.2872, 0.9195, 0.5806], ["Si", 0.1498, 0.1585, 0.6199], ["N", 0.5602, 0.8037, 0.7523], ["Sr", 0.5834, 0.7228, 0.8942], ["Si", 0.7241, 0.715, 0.677], ["Si", 0.0479, 0.7373, 0.9112], ["Sr", 0.5699, 0.1662, 0.6903], ["O", 0.2073, 0.1152, 0.9096], ["N", 0.0947, 0.7812, 0.9534], ["N", 0.5515, 0.8416, 0.9572], ["Si", 0.6343, 0.2431, 0.6064], ["O", 0.1511, 0.1654, 0.5311], ["Si", 0.3711, 0.3432, 0.9483], ["Sr", 0.6226, 0.4311, 0.9184], ["Si", 0.6456, 0.0552, 0.8761], ["Sr", 0.8901, 0.9665, 0.9128], ["N", 0.822, 0.5043, 0.9465], ["N", 0.8974, 0.9667, 0.7136], ["O", 0.1295, 0.6306, 0.6612], ["N", 0.8878, 0.6732, 0.4965], ["O", 0.3514, 0.1056, 0.5065], ["Sr", 0.8585, 0.2085, 0.5521], ["O", 0.5332, 0.0692, 0.9646], ["Sr", 0.144, 0.9103, 0.8337], ["Sr", 0.652, 0.3936, 0.5404], ["O", 0.3449, 0.3953, 0.8105], ["O", 0.2976, 0.7935, 0.8486], ["O", 0.1716, 0.4358, 0.633], ["O", 0.0553, 0.9547, 0.6701], ["Si", 0.3773, 0.3794, 0.5003], ["O", 0.7221, 0.7591, 0.5371], ["Sr", 0.9864, 0.7522, 0.6361], ["N", 0.7673, 0.1507, 0.7218], ["Sr", 0.3663, 0.3472, 0.6324], ["N", 0.1399, 0.0899, 0.7828], ["Si", 0.0168, 0.2779, 0.8904], ["Sr", 0.5555, 0.8009, 0.5705], ["O", 0.8202, 0.3188, 0.7661], ["Si", 0.8512, 0.5937, 0.9137], ["O", 0.5052, 0.2359, 0.6117], ["Sr", 0.4021, 0.7838, 0.7932], ["Si", 0.5136, 0.9276, 0.6724], ["N", 0.4607, 0.799, 0.6809], ["O", 0.3973, 0.6744, 0.7348], ["N", 0.1196, 0.7769, 0.5771], ["Sr", 0.4186, 0.0514, 0.5981], ["Si", 0.1153, 0.6533, 0.564], ["O", 0.277, 0.9237, 0.7818], ["Sr", 0.1357, 0.2843, 0.7016], ["O", 0.6455, 0.2204, 0.7788], ["Si", 0.4009, 0.5539, 0.913], ["O", 0.1411, 0.6988, 0.7399], ["N", 0.106, 0.9132, 0.7386], ["O", 0.1908, 0.86, 0.6377], ["O", 0.8022, 0.3405, 0.9071], ["O", 0.8657, 0.5217, 0.8751], ["O", 0.4751, 0.9697, 0.5357], ["Sr", 0.8637, 0.2522, 0.6609], ["Sr", 0.8105, 0.5124, 0.6096], ["N", 0.6045, 0.9694, 0.7026], ["Si", 0.9559, 0.5622, 0.482], ["O", 0.3097, 0.7217, 0.6083], ["Si", 0.3482, 0.5901, 0.5424], ["Si", 0.884, 0.3839, 0.9407], ["Sr", 0.4895, 0.2451, 0.8149], ["O", 0.2458, 0.8605, 0.9095], ["O", 0.2696, 0.0468, 0.7211], ["O", 0.4102, 0.491, 0.8738], ["O", 0.4242, 0.6883, 0.5347], ["O", 0.8811, 0.4076, 0.5551], ["N", 0.1011, 0.1582, 0.975], ["Si", 0.1422, 0.9794, 0.6397], ["O", 0.3263, 0.3175, 0.9878], ["N", 0.0862, 0.0437, 0.6041], ["Sr", 0.9885, 0.5529, 0.7027], ["N", 0.9033, 0.9035, 0.6088], ["Sr", 0.1887, 0.2762, 0.8094], ["Si", 0.7218, 0.2562, 0.7453], ["O", 0.8852, 0.8633, 0.982], ["O", 0.6925, 0.7056, 0.4684], ["O", 0.5372, 0.544, 0.455], ["O", 0.2552, 0.9482, 0.9692], ["O", 0.1414, 0.2877, 0.8756], ["Sr", 0.9064, 0.6301, 0.8048], ["Si", 0.0917, 0.1117, 0.9326], ["O", 0.662, 0.3357, 0.7181], ["Sr", 0.7146, 0.5116, 0.7337], ["Si", 0.5058, 0.7293, 0.72], ["N", 0.2238, 0.0819, 0.6495], ["Sr", 0.894, 0.8383, 0.5478], ["O", 0.203, 0.1752, 0.4614], ["O", 0.4967, 0.3021, 0.9498], ["O", 0.0574, 0.8158, 0.4948], ["O", 0.9979, 0.3745, 0.9193], ["O", 0.9439, 0.0277, 0.5501], ["Si", 0.0688, 0.791, 0.7569], ["Si", 0.2484, 0.184, 0.5007], ["O", 0.7254, 0.9764, 0.9546], ["Sr", 0.5611, 0.1599, 0.51], ["N", 0.7468, 0.7986, 0.7115], ["O", 0.665, 0.2013, 0.5652], ["O", 0.7116, 0.2888, 0.4836], ["O", 0.6419, 0.5577, 0.867], ["N", 0.6468, 0.7882, 0.639], ["Si", 0.7508, 0.6738, 0.5065], ["Si", 0.2326, 0.8185, 0.5972], ["O", 0.2193, 0.6135, 0.5432], ["O", 0.8841, 0.1233, 0.6101], ["O", 0.3257, 0.2732, 0.9152], ["N", 0.9951, 0.1571, 0.9059], ["O", 0.1507, 0.6884, 0.8895], ["Si", 0.5412, 0.7182, 0.6554], ["N", 0.0345, 0.2775, 0.7682], ["O", 0.9402, 0.7738, 0.7439], ["N", 0.574, 0.9751, 0.9009], ["Sr", 0.7889, 0.1875, 0.821], ["Sr", 0.743, 0.7439, 0.9736], ["O", 0.6047, 0.1011, 0.4491], ["O", 0.7185, 0.555, 0.5163], ["N", 0.0126, 0.5794, 0.5723], ["Si", 0.4176, 0.4868, 0.8291], ["O", 0.3526, 0.673, 0.905], ["N", 0.8888, 0.3273, 0.9811], ["O", 0.6854, 0.1742, 0.639], ["O", 0.713, 0.5532, 0.7978], ["Si", 0.3714, 0.6125, 0.6183], ["N", 0.5798, 0.8971, 0.6311], ["O", 0.3947, 0.5971, 0.8107], ["Sr", 0.7052, 0.4744, 0.4566], ["O", 0.7372, 0.3872, 0.8425], ["Si", 0.6511, 0.8845, 0.7334], ["Sr", 0.1321, 0.966, 0.5386], ["O", 0.363, 0.5027, 0.512], ["O", 0.4942, 0.6541, 0.6208], ["O", 0.311, 0.1843, 0.8516], ["Si", 0.3216, 0.0926, 0.6825], ["Si", 0.2056, 0.9983, 0.757], ["O", 0.9012, 0.4882, 0.4517], ["O", 0.0424, 0.1125, 0.7192], ["O", 0.6002, 0.1541, 0.8558], ["Si", 0.0275, 0.9859, 0.7106], ["O", 0.2343, 0.2212, 0.5909], ["Si", 0.1834, 0.2784, 0.5535], ["O", 0.5415, 0.4381, 0.8217], ["O", 0.9467, 0.3597, 0.7089], ["O", 0.3711, 0.537, 0.5823], ["Si", 0.8446, 0.8567, 0.7334], ["O", 0.7671, 0.039, 0.8686], ["Si", 0.9711, 0.7563, 0.4703], ["N", 0.3386, 0.4724, 0.942], ["Si", 0.8383, 0.3968, 0.869], ["Si", 0.8237, 0.0492, 0.7423], ["Si", 0.2639, 0.7474, 0.8863], ["N", 0.9466, 0.4958, 0.7651], ["O", 0.9986, 0.8289, 0.887], ["N", 0.758, 0.9373, 0.7595], ["Sr", 0.2618, 0.7577, 0.6907], ["N", 0.0871, 0.3623, 0.5695], ["O", 0.9362, 0.3187, 0.8565], ["Sr", 0.7571, 0.9832, 0.6474], ["N", 0.425, 0.0255, 0.6661], ["O", 0.449, 0.9488, 0.4655], ["O", 0.1882, 0.4725, 0.7029], ["Si", 0.0311, 0.1461, 0.7638], ["O", 0.0306, 0.64, 0.4544], ["N", 0.2734, 0.3065, 0.52], ["Si", 0.5987, 0.9664, 0.9465], ["O", 0.6813, 0.3646, 0.6066], ["O", 0.9124, 0.0917, 0.7741], ["O", 0.7674, 0.6895, 0.9136], ["O", 0.9582, 0.4204, 0.6302], ["Si", 0.6584, 0.4946, 0.8305], ["N", 0.9038, 0.8405, 0.4434], ["O", 0.0208, 0.4864, 0.5086], ["Si", 0.0676, 0.3685, 0.6182], ["Si", 0.9475, 0.0209, 0.595], ["Si", 0.1686, 0.8897, 0.9443], ["Sr", 0.3787, 0.0146, 0.9214], ["Sr", 0.4944, 0.7108, 0.473], ["Si", 0.9404, 0.368, 0.7535], ["Si", 0.3889, 0.9762, 0.5035], ["N", 0.3683, 0.3734, 0.4542], ["Si", 0.2049, 0.5273, 0.6634], ["O", 0.3415, 0.2198, 0.6858], ["Sr", 0.2678, 0.5547, 0.7583], ["O", 0.0806, 0.9817, 0.9345], ["O", 0.9685, 0.6408, 0.9198], ["O", 0.0577, 0.7823, 0.7996], ["N", 0.3331, 0.5519, 0.6551], ["O", 0.5171, 0.5806, 0.9283], ["Si", 0.9971, 0.4583, 0.5516], ["O", 0.2803, 0.9116, 0.5034], ["N", 0.8226, 0.6372, 0.6643], ["Si", 0.2492, 0.2182, 0.8867]]}, "definitions": "The barrier for holes is the channel's valence edge less the insulator's, and that for electrons is the insulator's conduction edge less the channel's. By our own rule, the glass's valence edge passes over one filled level for every 20 anions, which in oxides usually puts it 0.2 to 0.7 eV under the highest, and with nitrogen can put it further. Its conduction edge passes over up to as many empty levels that are spread over fewer than ten atoms.", "notes_on_the_results": {"caveats": ["The channel has next to no gap in this calculation, and any that the real one has would lower the barrier for electrons."]}, "run_times": ["r²SCAN and HSE06 on the channel's crystal in our DFT code (8 atoms): 296 s on 16 vCPUs (Intel Xeon).", "melt, quench and vibrations of the glass with PET-MAD, 6 runs (115 atoms): 3,086 to 3,284 s each on 4 vCPUs (AMD EPYC).", "r²SCAN relaxation of the glass in our DFT code, 6 runs (115 atoms): 226 to 850 s each on 16 vCPUs (AMD EPYC, Intel Xeon).", "levels of the glass in our DFT code, once with HSE06 and twice with dielectric-dependent PBE0, 6 runs (115 atoms): 249 to 459 s each on 16 vCPUs (AMD EPYC, Intel Xeon).", "melt and quench of the insulator on the channel with PET-MAD, 10 runs (285 atoms): 802 to 4,012 s each on 16 vCPUs (AMD EPYC, Intel Xeon).", "r²SCAN relaxation of the stack in our DFT code, 10 runs (285 atoms): 461 to 1,709 s each on 16 vCPUs (AMD EPYC, Intel Xeon)."]}